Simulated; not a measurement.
{"formula": "MnIr4Al3", "space_group": "Pmmm", "property": "magnetic ground state among collinear orders", "method": {"name": "r²SCAN", "program": "dft", "known_error": "On metals of V to Ni other than oxides and halides in our tests, it told rightly whether a magnet has a net moment or is an antiferromagnet in 82 of 96, made strong magnets' net moments 14% too large on average, and gave moments to 13 of 22 that have no magnetic order. Its competing phases and elements may have used any of our builds. Put on one zero, their energies agreed within 0.13 meV per atom in nine of ten, but about one magnetic run in fifty ended in another state."}, "notes": ["The moments are spins alone, and a site's is that within a sphere whose radius is about 0.4 of its atom's shortest bond.", "A label such as Ir1 counts that element's sites, in the structure's order.", "The values with spin–orbit coupling rest on a further run, with no atom moved and the spins started along c. All the others leave it out.", "Plain r²SCAN's moments in the antiferromagnetic metals that we tested were about right where the measured ones are large, but 1 to 2 μB too high where those are about 2 μB or less. Plain r²SCAN also gives moments, small or large, to many metals that have no magnetic order."], "caution": "Some of these results are doubtful; see the notes after them.", "structure": {"cell": {"a": 2.991, "b": 4.259, "c": 8.512}, "sites": [["Mn", "1a", 0, 0, 0], ["Ir", "1f", 0.5, 0.5, 0], ["Ir", "1h", 0.5, 0.5, 0.5], ["Ir", "2s", 0.5, 0, 0.2562], ["Al", "1c", 0, 0, 0.5], ["Al", "2r", 0, 0.5, 0.248]], "relaxed_in": "r²SCAN", "starting_structure": "a calculated one from the Alexandria database"}, "values": {"magnetic_order": "antiferromagnetic", "kind_of_order_is_decided_in_this_method": true, "net_moment_μB_per_formula_unit": 0.0, "site_moments_μB": {"Mn": [3.79, -3.79], "Ir1": [0.24, -0.24, 0.0], "Ir2": [0.03, -0.03, 0.0], "Ir3": [0.13, -0.13, 0.0]}, "with_spin_orbit": {"sizes_of_spin_moments_μB": {"Mn": 3.77, "Ir": {"from": 0.0, "to": 0.22}}}, "without_it_on_the_same_k_points": {"sizes_of_spin_moments_μB": {"Mn": 3.79, "Ir": {"from": 0.0, "to": 0.24}}}, "list_of_orders": [{"order": "spins opposed in none of the Mn–Mn pairs at 3.01 Å, all at 4.25 Å and half at 8.50 Å", "energy_meV_per_magnetic_atom": -8.7}, {"order": "spins opposed in none of the Mn–Mn pairs at 3.01 Å, all at 4.25 Å and all at 8.50 Å", "energy_meV_per_magnetic_atom": -8.1}, {"order": "spins opposed in none of the Mn–Mn pairs at 3.01 Å, all at 4.25 Å and none at 8.50 Å", "energy_meV_per_magnetic_atom": -8.0}, {"order": "the ground state's order (spins opposed in half of the Mn–Mn pairs at 3.01 Å, none at 4.25 Å and none at 8.50 Å)", "energy_meV_per_magnetic_atom": -2.7}, {"order": "parallel spins", "energy_meV_per_magnetic_atom": 0}, {"order": "spins opposed in all of the Mn–Mn pairs at 3.01 Å, none at 4.25 Å and all at 8.50 Å", "energy_meV_per_magnetic_atom": 12.1}]}, "ground_state": {"method": "r²SCAN", "program": "dft", "energy_above_hull_meV_per_atom": 6}, "notes_on_the_results": {"notes": ["By their coarse meshes of k-points, the list's energies can be several meV off.", "Spins are opposed in half of the Mn–Mn pairs at 2.99 Å and in none at 4.26 Å. The spins form (100) layers 3.0 Å apart, two up and two down.", "This is the lowest state found from 11 collinear starts. The list's distances and energies, per Mn, are from rougher runs with fewer k-points, on the structure relaxed from parallel spins. With the two compared states relaxed and with the full k-points, this state lies 8.2 meV per Mn below parallel spins. The order that is lowest in the list ends 3.5 meV per Mn above this one. The list leaves out further states, from −1.6 up.", "In its magnetic order, a distortion shifts atoms by up to 0.01 Å, which is averaged out in the structure that is given."]}}